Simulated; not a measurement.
{"title": "F₂ breaking the last Si–Si back bond of (*Si)SiF₃, on Si(100)-(2×1), with one H on each dimer atom (after 2 HF)", "sort": "cleavage of the last back bond", "process": "chemical etching, by neutral molecules or atoms in a vacuum, with no ions, light or solvent", "equation": "(*Si)SiF₃ + F₂(g) → *SiF + SiF₄(g)", "notation": "A star marks an atom that is bound to the rest of the solid, a dot a dangling bond, and (g) one molecule or atom in the gas.", "surface": "Si(100)-(2×1), with one H on each dimer atom. On the reacting Si atom, F took the place of H. The surface had already been through (*Si)₂(*SiH)SiF + HF(g) → (*Si)₂SiF₂ + *SiH₂. Then came (*Si)₂SiF₂ + HF(g) → (*Si)SiF₃ + *SiH. Each earlier step gave the lowest such product that a search found, whatever its barrier.", "molecules": ["F₂, fluorine"], "series": [{"series": "A molecule breaks one of a surface atom's bonds (the proton's relay: none; the surface: Si(100)-(2×1), with one H on each dimer atom; the site: 1; the bond: to *Si (a back bond); the atom's end groups: F₃; the atom's bonds to the solid: 1; the earlier steps: 2 × HF)", "what_changes": "the etchant", "here": "F₂"}, {"series": "A molecule breaks one of a surface atom's bonds (the etchant: F₂; the proton's relay: none; the atom's end groups: F₃; the atom's bonds to the solid: 1; the earlier steps: 2 × HF; the kind of bond: one to the solid)", "what_changes": "the surface and its site", "here": "Si(100)-(2×1), with one H on each dimer atom; site 1; (*Si)SiF₃; bond to *Si (a back bond)"}, {"series": "A molecule breaks one of a surface atom's bonds (the etchant: F₂; the proton's relay: none; the surface: Si(100)-(2×1), with one H on each dimer atom; the site: 1; the atom's end groups at first: F; the kind of bond: one to the solid; the earlier steps' gas: HF)", "what_changes": "the number of earlier steps on that atom, and where an atom has unlike bonds the one that breaks", "here": "2, (*Si)SiF₃, bond to *Si (a back bond)"}, {"series": "A molecule breaks one of a surface atom's bonds (the etchant: X₂; the proton's relay: none; the surface: Si(100)-(2×1), with one H on each dimer atom; the site: 1; the bond: to *Si (a back bond); the atom's end groups: X₃; the atom's bonds to the solid: 1; the earlier steps: 2 × HX)", "what_changes": "the halogen X", "here": "F"}], "method": {"slab": "The slab was cut from the bulk crystal, with 7 atomic layers and an H-capped back. The lowest 2 layers and their H are held. For this record DFT relaxed all but the 32 held atoms of the slab's 84 (Si₅₆H₂₅F₃), in a periodic cell of 10.87 by 10.87 Å at 90° (1.18 nm²) that is 22.5 Å high.", "dft": "Plane-wave PAW DFT in our DFT code, with a cutoff of 570 eV (around which the plane waves fade out), a 2×2 mesh of k-points shifted from Γ by 0.5 and 0.5 of a step, Gaussian smearing of 0.01 eV and a dipole correction. Each gas is one molecule in a box, at the same cutoff. Structures were converged on r²SCAN+rVV10's own forces, to 0.03 eV/Å unless a doubt says otherwise, by our optimiser, in which a learned potential only chooses the next point. Each energy is then a single point with a search for lower electronic states, magnetic ones included. The values in HSE06-D3(BJ), rev-vdW-DF2, RPBE and ωB97M-V are such single points on r²SCAN+rVV10's structures, and not those methods' own minima or saddles. RPBE has no dispersion term, so can put a state that dispersion binds, as it does a large adsorbed molecule, far too high. VASP 6.6.1 repeated r²SCAN+rVV10's single points, with its own PAW datasets and a cutoff of 600 eV.", "search": "Paths were searched with the potential PET-MAD (PET-MAD-S 1.6, learned from r²SCAN without spin), with D3(BJ) added. From 1 choice of reacting atoms it relaxed 80 poses with the bonds half made, tried to climb from 16 of them to saddles, and drove the bonds from 26 other starts, and found 0 paths. A path, or another reaction altogether, may exist. Beside those counts, a second search from 40 new starts, with another learned potential, offered DFT no further path. Paths that begin after some other reaction were refused. That was so for 8 of the first search's tries, so another reaction may come first. The lowest product was also sought by a second search, from new starts. In a further try DFT led the etchant to the bond along 2 open lines, which PET-MAD had helped to choose. On a line, one of the etchant's atoms was held near points 0.2 Å apart while the rest relaxed roughly, and was then let go. Saddles were sought freely from the humps of any line that ended as asked. Of 2 starts, none gave the step's new bonds with no other change, and 2 took the etchant to another atom or bond.", "zero_point_terms": "They are harmonic, from the vibrations of 11 atoms at and around the reacting bonds, with all the others held.", "warnings": "The optimiser's points go through the program's interface for dynamics, which can warn of a trajectory's energy whenever the search jumps to an unrelated structure. A real change of electronic state at a given structure shows against its single point, and is then listed as a doubt."}, "known_errors": ["Where 17 saddles from the same search were set against experiments, mostly for small molecules on silicon and metals, r²SCAN+rVV10's energy from the gas was off by 0.38 eV on average (70% of their mean size), and too low in 16. Against seven measured activation energies of eliminations from silanes, halodisilanes and germanes in the gas, r²SCAN+rVV10 with zero-point terms was off by 0.18 eV on average (8%), and missed our mark on the changes between like reactions (0.28 eV off, or about 100% of their mean size). On those molecules ωB97M-V (7%) and CCSD(T) (5%) met our marks. The highest step of one atom's removal didn't predict the measured activation energies of eight whole etches of Si and SiO₂, and missed our mark. Three of those, all by halogens or their atoms, had a stage for which no path to a stable product was found, and the other five were off by 0.8 eV on average (about 80%).", "In a random 44 steps with a whole barrier, a harder search from another seed moved that by a mean 0.04 eV (3%), and lowered no highest saddle by over 0.05 eV, but in two it found only a barrier 0.3 or 0.5 eV (5 or 48%) higher. Of eight with a partial or stray path, it lowered one by 1.05 eV (75% of those barriers' mean). Of 11 with no barrier, it gave a saddle in one. ", "Energies are electronic ones, extrapolated to no smearing, with no zero-point, thermal or entropy terms and no spin–orbit coupling. They hold for this slab and coverage, and the slab's size wasn't varied for this case.", "A surface that earlier steps prepared may not be in its lowest form. ", "The earlier steps leave the group in a pit, where its neighbours' new atoms can press on it, and its leaving relieves that strain. "], "doubts": ["In this step both of the molecule's halves form new bonds. A step in which one atom is taken and the rest escapes as a radical wasn't searched, and may be easier.", "This is the flat monohydride, whereas a wafer that was last cleaned in HF is rougher and richer in H."], "reacting_bonds": {"mechanism_searched": "The reacting Si atom gains F, and the Si atom from which it parts gains F.", "where_the_product's_search_began": "directly", "bonds_to_form": ["Si49–F85", "Si48–F86"], "bonds_to_break": ["F85–F86", "Si49–Si48"]}, "outcome": "No path for this step was found, so the barrier is unknown. The search ended thus: “The search with the potential found no path.” The product is the lowest that a separate search with the potential found, relaxed by DFT.", "values": [{"quantity": "barrier", "definition": "No path was found.", "eV": null}, {"quantity": "reaction energy", "definition": "The energy of the products apart less that of the reactants apart. It's negative where the step releases energy.", "eV": {"r²SCAN+rVV10": -8.04, "HSE06-D3(BJ)": -7.81, "rev-vdW-DF2": -7.66, "RPBE": -7.91, "ωB97M-V": -8.07, "r²SCAN+rVV10 in VASP": -8.01}, "agreement": "The slab's 4 methods with dispersion agree on the sign, and span 0.41 eV, or 5% of r²SCAN+rVV10's value. RPBE, without dispersion, has the same sign as r²SCAN+rVV10.", "zero_point_term_to_add_eV": {"r²SCAN+rVV10": 0.06}}], "states": {"about": "All of these are r²SCAN+rVV10's, unless a key names another method. An atom's number is its place in the cell, and a bonded neighbour is any atom within about 1.3 times the sum of the covalent radii, which at a saddle can be a mere contact. Stiff vibrations are the harmonic ones above 1300 cm⁻¹, of the atoms around the reacting bonds alone. Bader's charges are left out where their basins were doubtful, and on a slab with covalent bonds between like atoms, where their signs can mislead. Löwdin's are on another scale, and are too positive by the electrons that their orbitals miss, as their mean shows. A slab's gap and edges are those of the whole thin slab at its k-points, surface states and underside included, so they aren't the material's own. Those points omit Γ, so they can overstate even the slab's gap, and serve only to compare states. Where a molecule has no bound empty level, its LUMO is a state of its box. The dipole is the whole cell's, and is positive where its positive end is on top.", "in_order": [{"state": "the surface before the step", "is": "a minimum", "lengths_Å": {"Si49–Si48": 2.33}, "stiff_vibrations_per_cm": [2175], "bonded_neighbours_Å": {"Si48": "Si49 2.33, Si56 2.36, Si33 2.37, Si36 2.38", "Si49": "F81 1.58, F80 1.59, F83 1.59, Si48 2.33"}, "loewdin_charges_e": {"Si48": -0.08, "Si49": 1.66, "mean of all atoms": 0.04}, "gap_eV": {"r²SCAN+rVV10": 1.81, "HSE06-D3(BJ)": 2.25}, "band_edges_from_the_vacuum_eV": {"r²SCAN+rVV10": {"highest_filled": -5.55, "lowest_empty": -3.74}, "HSE06-D3(BJ)": {"highest_filled": -5.82, "lowest_empty": -3.57}}, "dipole_e_Å": -0.16}, {"state": "the arriving gas", "is": "a molecule of F₂", "lengths_Å": {"F85–F86": 1.4}, "bonded_neighbours_Å": {"F85": "F86 1.40", "F86": "F85 1.40"}, "loewdin_charges_e": {"F85": 0.02, "F86": 0.02, "mean of all atoms": 0.02}, "homo_lumo_gap_eV": {"r²SCAN+rVV10": 4.73, "HSE06-D3(BJ)": 7.19}}, {"state": "the surface after the step", "is": "a minimum", "lengths_Å": {"Si48–F86": 1.62}, "stiff_vibrations_per_cm": [2165], "bonded_neighbours_Å": {"Si48": "F86 1.62, Si56 2.33, Si36 2.37, Si33 2.37", "F86": "Si48 1.62"}, "loewdin_charges_e": {"Si48": 0.66, "F86": -0.47, "mean of all atoms": 0.04}, "gap_eV": {"r²SCAN+rVV10": 1.88, "HSE06-D3(BJ)": 2.32}, "band_edges_from_the_vacuum_eV": {"r²SCAN+rVV10": {"highest_filled": -5.38, "lowest_empty": -3.5}, "HSE06-D3(BJ)": {"highest_filled": -5.63, "lowest_empty": -3.31}}, "dipole_e_Å": -0.03}, {"state": "the leaving gas", "is": "a molecule of SiF₄", "lengths_Å": {"Si49–F85": 1.56}, "bonded_neighbours_Å": {"Si49": "F83 1.56, F85 1.56, F81 1.56, F80 1.56", "F85": "Si49 1.56"}, "loewdin_charges_e": {"Si49": 2.19, "F85": -0.47, "mean of all atoms": 0.06}, "homo_lumo_gap_eV": {"r²SCAN+rVV10": 10.51, "HSE06-D3(BJ)": 11.53}}]}, "structures": {"about": "Positions in Å of the reacting groups and the atoms that hold them, with the vacuum along +z. The minima and saddles are r²SCAN+rVV10's. The slab is periodic in its plane, so two bonded atoms may be printed a cell apart.", "the surface before the step": "Si33 -0.07 5.43 12.45; Si36 2.78 2.81 12.37; Si48 1.27 3.99 13.78; Si49 1.55 5.25 15.72; Si56 0.43 2.11 14.93; F80 0.11 5.21 16.39; F81 2.55 4.67 16.80; F83 1.84 6.82 15.65", "the surface after the step": "Si33 -0.04 5.42 12.46; Si36 2.75 2.78 12.33; Si48 1.25 3.93 13.77; Si56 0.42 2.09 14.94; F86 1.89 4.75 15.01"}, "run_times": ["r²SCAN+rVV10 relaxation in our DFT code, with the learned potential PET-MAD choosing the steps, 14 runs (80 to 86 atoms): 23 to 540 s each on 16 vCPUs (AMD EPYC, Intel Xeon).", "r²SCAN+rVV10 single point in our DFT code, with a search for lower electronic states, 14 runs (80 to 86 atoms): 44 to 179 s each on 16 vCPUs (AMD EPYC, Intel Xeon).", "search for the lowest product with the learned potential PET-MAD and D3(BJ), 4 runs (82 to 86 atoms): 173 to 248 s each on 16 vCPUs (AMD EPYC, Intel Xeon).", "r²SCAN+rVV10 relaxation of a molecule in our DFT code, with the learned potential PET-MAD choosing the steps, 4 runs (2 to 5 atoms): 11 to 28 s each on 8 vCPUs (AMD EPYC).", "r²SCAN+rVV10 single point of a molecule in our DFT code, with a search for lower electronic states, 4 runs (2 to 5 atoms): 17 to 33 s each on 8 vCPUs (AMD EPYC).", "relaxations with the learned potential PET-MAD and D3(BJ) (84 atoms): 257 s on 8 vCPUs (AMD EPYC).", "search for the step's paths with the learned potential PET-MAD and D3(BJ), 2 runs (86 atoms): 2,979 to 4,321 s each on 16 vCPUs (AMD EPYC).", "starts for a second search with the learned potential PET-MAD and D3(BJ), 2 runs (86 atoms): 300 to 411 s each on 8 vCPUs (AMD EPYC).", "searches for saddles and their ends with a learned potential, and not DFT, 2 runs (86 atoms): 22 to 244 s each on one shared H100.", "first guesses at the step's saddles with the learned potential PET-MAD and D3(BJ) (86 atoms): 269 s on 16 vCPUs (AMD EPYC).", "relaxations with a learned potential, and not DFT (81 atoms): 18 s on one shared H100.", "checks of the proposed structures with the learned potential PET-MAD and D3(BJ) (86 atoms): 31 s on 8 vCPUs (AMD EPYC).", "rev-vdW-DF2 single point of a molecule in our DFT code, with a search for lower electronic states, 2 runs (2 to 5 atoms): 8 to 17 s each on 8 vCPUs (AMD EPYC).", "RPBE single point of a molecule in our DFT code, with a search for lower electronic states, 2 runs (2 to 5 atoms): 5 to 10 s each on 8 vCPUs (AMD EPYC).", "HSE06-D3(BJ) single point of a molecule in our DFT code, with a search for lower electronic states, 2 runs (2 to 5 atoms): 14 to 16 s each on 8 vCPUs (AMD EPYC).", "ωB97M-V single point of a molecule in our DFT code, with a search for lower electronic states, 2 runs (2 to 5 atoms): 33 to 40 s each on 8 vCPUs (AMD EPYC).", "rev-vdW-DF2 single point in our DFT code, with a search for lower electronic states, 5 runs (81 to 86 atoms): 37 to 95 s each on 16 vCPUs (AMD EPYC).", "RPBE single point in our DFT code, with a search for lower electronic states, 5 runs (81 to 86 atoms): 29 to 85 s each on 16 vCPUs (AMD EPYC, Intel Xeon).", "HSE06-D3(BJ) single point in our DFT code, with a search for lower electronic states, 4 runs (81 to 86 atoms): 13 to 21 s each on one H200.", "ωB97M-V single point in our DFT code, with a search for lower electronic states (84 atoms): 40 s on one H100.", "ωB97M-V single point in our DFT code, with a search for lower electronic states (81 atoms): 34 s on one H200.", "r²SCAN+rVV10 force constants by finite differences in our DFT code, 5 runs (81 to 86 atoms): 289 to 635 s each on 16 vCPUs (AMD EPYC, Intel Xeon).", "r²SCAN+rVV10 force constants by finite differences in our DFT code, 2 runs (2 to 5 atoms): 20 to 86 s each on 8 vCPUs (AMD EPYC).", "r²SCAN+rVV10 search for saddles and their ends in our DFT code, with the learned potential PET-MAD choosing the steps (86 atoms): 8,956 s on 16 vCPUs (AMD EPYC).", "HSE06-D3(BJ) single point in our DFT code, with a search for lower electronic states (86 atoms): 17 s on one H100.", "search for open lines to the bond with the learned potential PET-MAD and D3(BJ) (86 atoms): 490 s on 16 vCPUs (Intel Xeon).", "r²SCAN+rVV10 search for a direct attack in our DFT code, with the learned potential PET-MAD choosing the steps, 2 runs (86 atoms): 420 to 1,484 s each on 16 vCPUs (AMD EPYC, Intel Xeon)."]}